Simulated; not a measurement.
{"formula": "Mg4Ru2GeSi", "space_group": "P-6m2", "property": "Mössbauer parameters", "of": {"nucleus": "99Ru"}, "method": {"name": "r²SCAN", "program": "dft", "known_error": "In our tests its isomer shifts missed 11 measured ones by 0.06 mm/s on average, of a range of 1.9."}, "notes": ["The parameters are for atoms at rest. Velocities are for the γ ray of 89.4 keV. The coupling is eQVzz, for the excited level's tabulated quadrupole moment Q of +231 mb (Stone, IAEA, INDC(NDS)-0833, 2021). A site's number counts its element's sites in the structure's order.", "The isomer shift is against Ru metal, from the density at the nucleus by a straight line that is fitted to the measured shifts of 11 sites. Four of those are complex ions, which we calculated in salts of our own choice. We haven't compared this nucleus's calculated couplings with measured ones."], "values": {"sites": {"Ru1": {"isomer_shift_mm_per_s": -0.26, "quadrupole_coupling_mm_per_s": -0.39, "Vzz_1e21_V_per_m2": -5.05, "asymmetry": 0, "Vzz_axis": "along c"}, "Ru2": {"isomer_shift_mm_per_s": -0.2, "quadrupole_coupling_mm_per_s": -0.38, "Vzz_1e21_V_per_m2": -4.85, "asymmetry": 0, "Vzz_axis": "along c"}}, "mean_isomer_shift_mm_per_s": -0.23}, "structure": {"cell": {"a": 4.201, "c": 8.97}, "sites": [["Mg", "2g", 0, 0, 0.3352], ["Mg", "2h", "1/3", "2/3", 0.169], ["Ru", "1a", 0, 0, 0], ["Ru", "1d", "1/3", "2/3", 0.5], ["Ge", "1e", "2/3", "1/3", 0], ["Si", "1f", "2/3", "1/3", 0.5]], "relaxed_in": "r²SCAN", "starting_structure": "a calculated one from the Open Quantum Materials Database"}, "ground_state": {"method": "r²SCAN", "program": "dft", "energy_above_hull_meV_per_atom": 66, "magnetic_order": "none"}, "notes_on_the_results": {"notes": ["At Ru1, a coarser mesh of k-points changes the quadrupole coupling by 0.02 mm/s.", "By Löwdin's projections, Ru1's d orbitals hold 7.93 electrons, and dxy + dx²−y² − (dxz + dyz)/2 − dz² is −0.25, with z along the axis of Vzz; Ru2's d orbitals hold 7.95 electrons, and dxy + dx²−y² − (dxz + dyz)/2 − dz² is −0.23, with z along the axis of Vzz. These counts move charge from anions to cations, so they compare only between sites with like neighbours, and to about 0.03 electron. A positive imbalance makes Vzz more positive, but uneven p orbitals, which aren't counted, often outweigh it."]}, "run_times": {"this_property": ["r²SCAN single point with electric field gradients (8 atoms, 3,267 k-points): 14 s on 16 vCPUs (AMD EPYC).", "r²SCAN single point with electric field gradients (8 atoms, 1,575 k-points): 23 s on 4 vCPUs (AMD EPYC).", "r²SCAN single point (8 atoms, 864 k-points): 27 s on 4 vCPUs (AMD EPYC).", "Together these used 7.1 vCPU-minutes."]}}